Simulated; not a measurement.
{"formula": "Ti2VIr", "space_group": "Ama2", "property": "surface energy and work function", "of": {"face": "(1 0 0)", "terminations": ["Ti, with TiVIr at 1.24 Å beneath it as cut", "TiVIr, with Ti at 1.24 Å beneath it as cut"]}, "method": {"name": "r²SCAN on a slab", "program": "dft", "known_error": "In our r²SCAN tests on four faces of Fe and Ni, work functions were 0.25 to 1.0 eV too low, and Fe's mean surface energy matched measurement; other magnets' are untested."}, "notes": ["The slab was started in the crystal's magnetic order, and no other was tried at the face.", "The surface stress is rough: in our test on one face of a metal, it went from 0.8 to 1.9 N/m with the mesh and the thickness.", "The moments are sizes, for each element's outermost atoms, however deep those lie. Each is within a sphere whose radius is about 0.4 of its atom's shortest bond, so a change in that bond at the face changes the value by that alone.", "The cut breaks 16.7 Ti–Ir (2.73 to 2.78 Å), 16.7 Ti–Ti (2.49 to 3.02 Å), 16.7 Ti–V (3.00 to 3.02 Å), 8.4 V–Ir (2.77 Å) and 4.2 V–V (3.03 Å) bonds per nm², for the two new faces together.", "The slab's two sides differ, so its energy and stress are their means, and any pair of numbers is in the order of the terminations.", "The slab is bare and stoichiometric. A learned potential (PET-OMat) chose its cut and starting positions, from which r²SCAN relaxed it, with its middle held. A reconstruction may have been missed, and no other thickness was tried.", "The values leave out spin–orbit coupling.", "The remaining notes are on the crystal's structure and ground state.", "r²SCAN can give a metal moments that are too large, or that the real one lacks, and can choose the wrong order."], "structure": {"cell": {"a": 4.972, "b": 6.928, "c": 6.914}, "sites": [["Ti", "4a", 0, 0, 0], ["Ti", "4b", 0.25, 0.1242, 0.3754], ["V", "4b", 0.25, 0.3746, 0.124], ["Ir", "4b", 0.25, 0.2473, 0.7499]], "relaxed_in": "r²SCAN", "starting_structure": "a calculated one from the Open Quantum Materials Database", "slab": {"atoms": 48, "thickness_A": 14.9, "surface_cell": {"a": 6.93, "b": 6.91, "gamma": 90.0}}}, "values": {"mean_surface_energy_J_per_m2": 2.38, "work_function_eV": [3.33, 4.46], "mean_tensile_surface_stress_averaged_over_directions_N_per_m": 1.8, "outer_atoms_move_out_from_slab_middle_A": [{"Ti": 0.02}, {"Ti": -0.02, "V": -0.28, "Ir": -0.19}], "moment_within_spheres_of_topmost_atoms_μB": [{"V": 1.09}, {"V": 1.27}], "their_moment_within_spheres_in_the_crystal_μB": [{"V": 0.71}, {"V": 0.71}]}, "ground_state": {"method": "r²SCAN", "program": "dft", "energy_above_hull_meV_per_atom": 77, "magnetic_order": "antiferromagnetic"}, "notes_on_the_results": {"notes": ["Another cut of this face gives 2.4 J/m².", "The remaining notes are on the crystal's structure and ground state.", "The crystal lies 77 meV per atom above another structure of this formula, one from the Materials Project in space group Fm-3m."]}, "run_times": {"this_property": ["The learned potential PET-OMat, first guess at the structure, which DFT may not use (16 atoms): 9 s on 4 vCPUs (AMD EPYC).", "The learned potential PET-OMat, screening and relaxations of candidate slabs, 3 runs (at most 96 atoms): from 71 s (1 face) to 2.2 min (15 faces) on 16 vCPUs, summing to 4.6 min.", "r²SCAN relaxation in a fixed cell, 5 runs (48 atoms, spin-polarised, cell with vacuum): from 2.8 min (32 k-points, 7 steps) to 11 min (32 k-points, 6 steps) on 16 vCPUs, summing to 40 min.", "r²SCAN relaxation in a fixed cell (96 atoms, 18 k-points, spin-polarised, cell with vacuum, 6 steps): 22 min on 32 vCPUs (Intel Xeon).", "r²SCAN single point, 10 runs (spin-polarised): from 54 s (16 atoms, 924 k-points) to 15 min (96 atoms, 32 k-points, cell with vacuum) on 16 vCPUs, summing to 57 min.", "Together these used 39 vCPU-hours.", "These runs were for 6 cuts of its faces together."]}}